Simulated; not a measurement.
{"fragment": "SiH3F", "formula": "SiH3F", "face": "NiSi(010)", "about": "Part of a network of reactions for the thermal atomic layer deposition of NiSi on itself. The slab was cut from the crystal at rev-vdW-DF2's lattice (a = 5.156, b = 3.364, c = 5.600 Å), and is 6.7 Å thick, with its lowest 40% of atoms held and Ni and Si outermost. In rev-vdW-DF2 its surface energy is 16% above that of the lowest face that was tried, (111), at chemical potentials midway between those of the film's equilibria with its two neighbouring solids. In rev-vdW-DF2's tests of this slab with Cl, CO and an adatom, a finer k-mesh than the energies' moved an energy of adsorption by up to 0.01 eV (0.9%), a wider cell (where the site was the same) by 0.05 eV (3.9%), and more held layers by 0.03 eV (2.3%), where the percentages are of those energies' mean size. Large adsorbates in the wide cell also shift the top atoms sideways, by up to 0.5 Å, which those tests don't cover. ", "method": "Plane-wave PAW DFT. rev-vdW-DF2 made the structures and vibrations, from starts that learned potentials proposed, and r²SCAN+rVV10, optB88-vdW and RPBE are single points on those structures. optB88-vdW is close kin to rev-vdW-DF2, so their agreement shows little, and RPBE has no dispersion, so it binds large fragments too weakly. A star marks what is adsorbed. Each fragment is alone in its cell on a clean face, where a film that grows is crowded and rough. Energies are electronic, with no zero-point energy unless they say so. The slab is Ni40Si40, with its lowest 32 atoms held, in a cell of 1.16 nm² by 22.5 Å, with a dipole correction. Its k-mesh is 2×2 shifted for structures and 3×3 shifted for energies, which are extrapolated from a Gaussian smearing of 0.2 eV. Each energy had a search for lower electronic states. rev-vdW-DF2's also tested for a magnet, and the other methods have spin only where it found one. Free molecules and solids were relaxed in rev-vdW-DF2 too, in cells and meshes of their own, and each method has one cutoff for them and the slab. Atoms count as bonded within 1.22 times the sum of their covalent radii plus 0.1 Å, and hollows of different stacking aren't told apart. Wavenumbers are with the slab held still, so by the reduced mass the stretch of a bond to one of its atoms is too low, by up to about half where that atom is much the lighter.", "search": "The learned potential PET-MAD relaxed 40 starts, which were made by bringing the free molecule down onto the face, and as that could put its centre on the slab, 24 more that were docked. It then tried 16 changes to the lowest. Another learned potential relaxed 96 more starts. DFT relaxed 5 of the proposed structures.", "known_errors": ["Against 9 binding energies of H, O and small molecules on Ru, Rh and Ir, derived from measurements, the mean absolute error was 0.33 eV (29% of the mean size) in rev-vdW-DF2, 0.49 (43%) in r²SCAN+rVV10, 0.33 (29%) in optB88-vdW and 0.29 (25%) in RPBE. In rev-vdW-DF2, all of them were too strong. RPBE's error is mostly that of NH₃ and two alkanes, which it binds too weakly or not at all. In rev-vdW-DF2, 7 differences between them of over 0.2 eV (0.61 on average) were 25% off, and 100% had the right sign. So rev-vdW-DF2 missed our pass mark (0.2 eV and 25%, with differences under 50% off and 85% right in sign). Trends between faces are barely tested. No measured case had a halogen, a precursor or a large ligand, or was on Mo or a compound.", "A random 75 early fragments were searched again, about three times as hard and from another seed. In rev-vdW-DF2 that found a state over 0.1 eV lower (3% of a mean formation energy) in 6 of them, by at most 0.8 eV. The larger ones among them had had about 50 to 65 starts on PET-MAD, where later ones have 112."], "adsorption_energy_eV": {"reaction": "SiH3F(g) → SiH3F*", "rev-vdW-DF2": -0.9, "r²SCAN+rVV10": -1.11, "optB88-vdW": -0.78, "RPBE": -0.3, "range": "0.81 eV, 105% of their mean size (0.33 eV without RPBE)", "signs": "agree"}, "formation_energy_eV": {"reaction": "HF(g) + SiH4(g) → SiH3F* + H2(g)", "rev-vdW-DF2": -2.0, "r²SCAN+rVV10": -2.26, "optB88-vdW": -1.95, "RPBE": -1.28, "range": "0.98 eV, 52% of their mean size (0.31 eV without RPBE)", "signs": "agree"}, "desorption": {"about": "Whole, by detailed balance with an ideal gas, assuming that every collision sticks with no barrier, on 15 sites a nm². It may react sooner. The adsorbate's atoms vibrate harmonically on a rigid slab, with imaginary modes and those under 50 cm⁻¹ raised to that, which understates the entropy of what is loosely bound.", "°C": [200, 300, 400], "rev-vdW-DF2_zero_point_change_on_adsorbing_eV": 0.0, "free_energy_of_adsorption_at_10_Pa_eV": {"rev-vdW-DF2": [0.31, 0.56, 0.81], "r²SCAN+rVV10": [0.1, 0.35, 0.6], "optB88-vdW": [0.43, 0.67, 0.92]}, "log10_rate_constant_per_s": {"rev-vdW-DF2": [7.4, 9.0, 10.0], "r²SCAN+rVV10": [5.1, 7.1, 8.5], "optB88-vdW": [8.6, 9.9, 10.9], "range": [3.5, 2.8, 2.4]}, "unbound_at_this_structure_or_too_weakly_bound_for_a_rate_in": ["RPBE"]}, "in_rev-vdW-DF2": {"bonded": "Si to 2 Ni; H to 1 Ni (×2)", "bonds_to_the_slab_Å": {"Si2–Ni(s)": [2.28, 2.37], "H4–Ni(s)": [1.6], "H5–Ni(s)": [1.6]}, "own_bonds_Å": {"F1–Si2": 1.62, "Si2–H3": 1.49, "Si2–H4": 1.68, "Si2–H5": 1.71}, "bader_charge_e": -0.09, "bader_charges_e": {"F1": -0.87, "Si2": 2.36, "H3": -0.64, "H4": -0.49, "H5": -0.46}, "work_function_eV": {"clean": 5.01, "with_it": 5.09}, "d_band_centre_of_the_bonded_atoms_when_clean_eV": -1.77, "largest_move_of_a_slab_atom_Å": 0.26, "wavenumbers_cm-1": "58 97 169 221 288 454 572 722 780 806 1070 1209 1526 1550 2172", "poses_and_their_eV_above_it_on_the_structures_mesh": [["Si to 2 Ni; H to 1 Ni (×2)", 0.0], ["Si to 2 Ni; H to 1 Ni (×2)", 0.03], ["Si to 1 Ni; H to 1 Ni; H to 1 Si", 0.33]], "structure_Å": "F1 0.00 0.00 2.85; Si2 1.32 -0.53 2.07; H3 2.31 -0.91 3.11; H4 0.73 -2.05 1.70; H5 2.05 0.96 1.64; Ni(s) 1.15 -1.92 0.16; Ni(s) 1.71 0.59 0.12"}, "run_times": ["a search for a fragment's poses with the learned potential PET-MAD (85 atoms): 480 s on 16 vCPUs (Intel Xeon).", "relaxations with a learned potential, and not DFT (85 atoms): 20 s on one shared H100.", "rev-vdW-DF2 relaxation of a slab, 6 runs (80 to 85 atoms): 40 to 143 s each on 16 vCPUs (AMD EPYC, Intel Xeon).", "rev-vdW-DF2 single point on a slab, with a search for lower electronic states, 3 runs (80 to 85 atoms): 25 to 1,184 s each on 16 vCPUs (AMD EPYC, Intel Xeon).", "r²SCAN+rVV10 single point on a slab, with a search for lower electronic states, 2 runs (80 to 85 atoms): 243 to 406 s each on 16 vCPUs (Intel Xeon).", "optB88-vdW single point on a slab, with a search for lower electronic states, 2 runs (80 to 85 atoms): 48 to 56 s each on 16 vCPUs (AMD EPYC, Intel Xeon).", "RPBE single point on a slab, with a search for lower electronic states, 2 runs (80 to 85 atoms): 28 to 110 s each on 16 vCPUs (AMD EPYC, Intel Xeon).", "rev-vdW-DF2 force constants of an adsorbate by finite differences in the DFT code (85 atoms): 405 s on 16 vCPUs (AMD EPYC)."]}